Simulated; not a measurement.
{"formula": "K4Na2Pd(HIO6)2·8H2O", "space_group": "P-1", "property": "refractive index and optical absorption", "method": {"name": "r²SCAN by independent particles, moved to HSE06's gap, without excitons, local fields, phonons or spin–orbit coupling", "program": "dft", "known_error": "In our tests on 54 crystals with direct gaps over 1.2 eV, it missed the refractive index measured below the gap by 3% on average, while Abbe numbers were about a quarter too high, and absorption near the edge was often only half the measured."}, "notes": ["If p, d or f levels of I form a band edge, spin–orbit coupling mixes them, which can brighten a weak or forbidden transition, though not one that parity forbids, and can shrink the spread between polarisations.", "If this gap lies between the filled and the empty d levels of Pd, excitations within that shell can absorb light far below it.", "The onsets share the error of HSE06's gap. We have no test on such crystals, and in our tests on nine compounds of Pd, Pt or Ir without moments, none an oxide, fluoride or chloride, HSE06 missed the measured gap by 0.3 eV on average, either way.", "The remaining notes are on the crystal's structure and ground state.", "In our tests on compounds of Rh, Ir, Pd, Pt or Au with oxygen or a halogen, the gap in r²SCAN was typically 30 to 50% narrower than HSE06's, which may itself be too wide."], "caution": "Some of these results are doubtful; see the notes after them.", "values": {"refractive_index_at_long_wavelengths": 1.63, "electronic_permittivity": 2.67, "refractive_index_at_589_nm": 1.65, "refractive_index_at_589_nm_by_polarisation": {"at 36° from b": 1.61, "at 24° from a": 1.63, "at 32° from c": 1.72}, "birefringence_at_long_wavelengths": 0.101, "birefringence_at_589_nm": 0.116, "abbe_number": 40, "onset_of_direct_absorption_at_1_per_μm_eV": 4.38, "onset_above_band_gap_eV": 0.51, "onset_of_direct_absorption_at_10_per_μm_eV": 5.45, "direct_absorption_at_589_nm_per_μm": 0, "efficiency_of_an_ideal_solar_cell_0.5_μm_thick_by_direct_absorption_percent": 0.0}, "structure": {"cell": {"a": 6.726, "b": 7.205, "c": 10.805, "alpha": 93.33, "beta": 103.29, "gamma": 94.96}, "sites": [["K", "2i", 0.3939, 0.6644, 0.3912], ["K", "2i", 0.4146, 0.6798, 0.8636], ["Na", "2i", 0.2075, 0.1755, 0.7663], ["Pd", "1a", 0, 0, 0], ["H", "2i", 0.0383, 0.4713, 0.8806], ["H", "2i", 0.1209, 0.5114, 0.6293], ["H", "2i", 0.1422, 0.3534, 0.5314], ["H", "2i", 0.149, 0.3842, 1.004], ["H", "2i", 0.1909, 0.9855, 0.4309], ["H", "2i", 0.1773, 0.8739, 0.6112], ["H", "2i", 0.321, 0.639, 0.1362], ["H", "2i", 0.3553, 0.8572, 0.1401], ["H", "2i", 0.4136, 0.8937, 0.6216], ["I", "2i", 0.1556, 0.2027, 0.2588], ["O", "2i", 0.0144, 0.2966, 0.3727], ["O", "2i", 0.1022, 0.8941, 0.8537], ["O", "2i", 0.1413, 0.9577, 0.3382], ["O", "2i", 0.1587, 0.4043, 0.9167], ["O", "2i", 0.1707, 0.4223, 0.1774], ["O", "2i", 0.2021, 0.4063, 0.6197], ["O", "2i", 0.2635, 0.0712, 0.1316], ["O", "2i", 0.2914, 0.9646, 0.6024], ["O", "2i", 0.4125, 0.2639, 0.3622], ["O", "2i", 0.4259, 0.7422, 0.1393]], "relaxed_in": "r²SCAN", "starting_structure": "a measured one from the Crystallography Open Database"}, "ground_state": {"method": "r²SCAN", "program": "dft", "energy_above_hull_meV_per_atom": 0, "magnetic_order": "none"}, "notes_on_the_results": {"notes": ["Every transition is moved up by 1.38 eV, which makes the least direct gap 3.90 eV, as in HSE06. The band gap in HSE06 is 3.87 eV, and without phonons nothing is absorbed between the two.", "The transition across r²SCAN's least direct gap, at Γ, is forbidden or nearly so: its Kane energy 2|p|²/m is under 0.01 eV. The first transition at that point whose mean Kane energy is 1 eV or more lies 1.85 eV higher.", "Direct absorption that is under 1 per μm, but can still matter in a thick piece, begins at the least direct gap of 3.90 eV.", "Some polarisation reaches 1 per μm at 4.31 eV, but from 4.68 to 5.09 eV none does, and only at 5.75 eV do they all. The first polarisation lies at 32° from b and the last at 18° from a, 71° apart. In between, the strongest absorption falls back to 0.00 per μm, at 4.85 eV.", "Up to 11 eV, the mean ε₂, smoothed, has peaks of 2.5 at 5.7 eV, 2.5 at 6.6 eV, 1.0 at 7.4 eV and 0.98 at 8.1 eV.", "Spin–orbit coupling, which is left out, narrows the least direct gap by 0.10 eV, and may move the onsets by as much.", "A weaker band lies below the main absorption, and the onset at 1 per μm may be either's."]}, "run_times": {"this_property": ["HSE06 single point with band energies (47 atoms, 24 k-points, bands at 4 k-points): 58 s on 32 vCPUs (AMD EPYC).", "r²SCAN single point with independent-particle optics, 2 runs (47 atoms, 36 k-points): 26 s (1 k-point for the optics, 73 empty bands) and 4.9 min (124 empty bands) on 16 vCPUs (AMD EPYC).", "Together these used 1.9 vCPU-hours."]}}